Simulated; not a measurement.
{"formula": "Ca2Ti3O8", "space_group": "C2/m", "property": "quasiparticle band gap", "method": {"name": "G₀W₀ from r²SCAN with the DFT code's correction for the incomplete basis, without phonons or spin–orbit coupling", "program": "The DFT code, with the basis correction from", "known_error": "In our tests on 28 compounds of Ti, V or Cr, G₀W₀ from r²SCAN with the basis correction and the self-energy's diagonal alone missed 9 measured band gaps by 0.3 eV on average (by 6% in the median) and by 0.9 at worst, and was too wide in 7 and too narrow in 2. It lay from 0.27 eV below to 2.61 eV above the 19 measured optical gaps, which excitons can lower, and differed from them by 32% in the median. Spin–orbit coupling was included in 24 of those tests."}, "notes": ["Excitons absorb light below this gap: by some tens of meV in a covalent semiconductor, by up to several tenths of an eV in an oxide, and by 1 to 4 eV where molecular ions or separate groups, such as NO₂⁻ or VO₄³⁻, hold them.", "Coordinates of k are in the reciprocal axes of the conventional cell."], "structure": {"cell": {"a": 11.134, "b": 6.07, "c": 5.05, "beta": 110.51}, "sites": [["Ca", "4i", 0.2747, 0, 0.8382], ["Ti", "2a", 0, 0, 0], ["Ti", "4h", 0, 0.2662, 0.5], ["O", "4i", 0.0994, 0, 0.4054], ["O", "4i", 0.3965, 0, 0.548], ["O", "8j", 0.1037, 0.2201, 0.8933]], "relaxed_in": "r²SCAN", "starting_structure": "a calculated one from the Materials Project"}, "values": {"band_gap_eV": 4.71, "gap_type": "indirect", "valence_top_at": "near k = (0, 0.55, 0)", "conduction_bottom_at": "zone-boundary point k = (0, 0, 0.5)", "least_direct_gap_eV": 4.89, "least_direct_gap_at": "near k = (0.25, 0.03, −0.46)", "numerical_error_eV": 0.25, "quasiparticle_weight_at_valence_top": 0.74, "quasiparticle_weight_at_conduction_bottom": 0.75, "gap_between_the_same_states_in_r²SCAN_eV": 3.24, "gap_between_the_same_states_with_bare_exchange_eV": 15.1}, "ground_state": {"method": "r²SCAN", "program": "dft", "energy_above_hull_meV_per_atom": 9, "band_gap_eV": 3.24, "magnetic_order": "none"}, "notes_on_the_results": {"notes": ["On 48 k-points, with the screening and the empty bands cut off at 100 eV, G₀W₀'s gap is an unconverged 4.76 eV between the final edge states. Extrapolating the mesh, from 16 and 48 points, changes that by 0.00 eV. The DFT code's own correction for the incomplete basis, taken from two further runs on that finer mesh, one without it and one with it and with the program's own choice of bands and screening cutoff, changes it by −0.05 eV. An edge lies between the mesh's points, where the correction is interpolated. The numerical error is about ±0.25 eV, mostly from the basis. The basis's share of that error isn't measured for this crystal, but is taken as 40% of the correction, and at least 0.25 eV.", "The compact d levels of Ti converge very slowly with the basis in GW, so where they form a band edge, the gap rests on the DFT code's correction for that basis, and may be off by a few tenths of an eV. Its accuracy isn't established for Ti, where the error may be larger.", "As is usual, this G₀W₀ takes only the self-energy's diagonal, and linearises the quasiparticle equation. The weights Z are from the runs without the basis correction.", "The DFT code gives the quasiparticle levels and their correction for the basis, and our own scripts extrapolate them in k-points and interpolate them onto a denser mesh of k-points."]}, "run_times": {"this_property": ["G₀W₀@r²SCAN quasiparticle energies with their ground state (13 atoms, 16 k-points, 415 bands, 100 eV screening cutoff): 46 s on 4 vCPUs (Intel Xeon).", "G₀W₀@r²SCAN quasiparticle energies with their ground state (13 atoms, 48 k-points, 415 bands, 100 eV screening cutoff): 31 s on 16 vCPUs (Intel Xeon).", "r²SCAN single point with band energies (13 atoms, 60 k-points, bands at 10 k-points): 5 s on 4 vCPUs (AMD EPYC 9R45).", "G₀W₀@r²SCAN quasiparticle energies without the basis correction, with their ground state (13 atoms, 48 k-points, 415 bands, 100 eV screening cutoff): 83 s on 4 vCPUs (Intel Xeon).", "G₀W₀@r²SCAN quasiparticle energies with the basis correction, with their ground state (13 atoms, 48 k-points, 299 bands, 100 eV screening cutoff): 2.1 min on 4 vCPUs (Intel Xeon).", "Together these used 26 vCPU-minutes."]}}